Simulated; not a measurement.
{"formula": "BiAs3S6", "space_group": "P2_1/m", "property": "orbital make-up of the electronic states", "method": {"name": "r²SCAN+rVV10, with Löwdin's projections of the states", "program": "our DFT code", "known_error": "In our tests on 61 crystals, our DFT code and VASP agreed within 0.05 eV on a centre and 1 point on a share nine times in ten, but another choice of orbitals often changes a share by 10 to 60% of itself, and typically moves a centre by 0.1 eV, or by 0.3 for an early metal's d and 0.7 for a metal's p."}, "notes": ["Our DFT code projects the states on free atoms' orbitals, made orthogonal by Löwdin's method, and our own script averages over energy, so counts and shares are approximate.", "A shell's centre is the mean energy of the middle 80% of its filled states, over all its element's atoms, and its marks are the means around their 10% and 90% points. Its count includes its share of the bonds, so a formally empty shell has one too.", "Energies are from the valence-band top, and states are counted down to −17 eV. A shell may have gaps between its marks, so its centre is a mean and needn't be a level. Weight in a distant band can pull a mark far out, and the centre too.", "The shares of the highest filled and the lowest empty state are means over any states that are degenerate with them. Those within 0.3 eV can differ, since a flatter band nearby can outweigh that state.", "The rest of the states lies in shells that aren't named, such as most elements' outer s, or in no orbital, as between the atoms.", "These states are calculated without spin–orbit coupling, which would split Bi 6p."], "caution": "The crystal's structure or ground state is in some doubt; see the notes after the results.", "structure": {"cell": {"a": 11.305, "b": 3.684, "c": 11.521, "beta": 108.84}, "sites": [["Bi", "2e", 0.1751, 0.25, 0.0098], ["As", "2e", 0.3634, 0.25, 0.4468], ["As", "2e", 0.6052, 0.25, 0.1347], ["As", "2e", 0.9177, 0.25, 0.6611], ["S", "2e", 0.1402, 0.25, 0.4805], ["S", "2e", 0.2471, 0.25, 0.8016], ["S", "2e", 0.5612, 0.25, 0.4012], ["S", "2e", 0.603, 0.25, 0.9392], ["S", "2e", 0.7458, 0.25, 0.7227], ["S", "2e", 0.9775, 0.25, 0.1246]], "relaxed_in": "r²SCAN+rVV10", "starting_structure": "a calculated one from the Alexandria database"}, "values": {"filled_shells": {"Bi 6s": {"electrons_per_atom": 1.9, "centre_eV": -10.29, "lower_mark_eV": -14.0, "upper_mark_eV": -3.5}, "Bi 6p": {"electrons_per_atom": 2.2, "centre_eV": null, "lower_mark_eV": null, "upper_mark_eV": -1.9}, "As 4s": {"electrons_per_atom": 1.9, "centre_eV": -10.13, "lower_mark_eV": -15.1, "upper_mark_eV": -1.4}, "As 4p": {"electrons_per_atom": 2.6, "centre_eV": null, "lower_mark_eV": null, "upper_mark_eV": -2.1}, "S 3p": {"electrons_per_atom": 4.5, "centre_eV": -2.9, "lower_mark_eV": -6.6, "upper_mark_eV": -0.8}}, "shares_within_0.3_eV_of_the_valence_band_top_percent": {"S 3p": 77, "As 4s": 16, "As 4p": 4, "Bi 6p": 1, "the rest": 3}, "shares_within_0.3_eV_of_the_conduction_band_bottom_percent": {"As 4p": 55, "S 3p": 16, "Bi 6p": 9, "As 4s": 1, "the rest": 19}, "shares_of_the_highest_filled_state_percent": {"S 3p": 78, "As 4s": 17, "As 4p": 4, "the rest": 2}, "shares_of_the_lowest_empty_state_percent": {"As 4p": 53, "S 3p": 16, "Bi 6p": 9, "As 4s": 2, "the rest": 20}}, "ground_state": {"method": "r²SCAN+rVV10", "program": "our DFT code", "energy_above_hull_meV_per_atom": 59, "magnetic_order": "none"}, "notes_on_the_results": {"notes": ["Part of Bi 6p lies far down, among the s bands, which pull its lower mark down to −12.8 eV, and can pull its centre too, which comes out at −4.68 eV, so neither is given as a value.", "Part of As 4p lies far down, among the s bands, which pull its lower mark down to −12.7 eV, and can pull its centre too, which comes out at −4.98 eV, so neither is given as a value.", "The remaining notes are on the crystal's structure and ground state.", "Spin–orbit coupling narrows the gap in r²SCAN+rVV10 little, if at all. In our tests on such compounds of Pb, Bi or Po, that gap was typically 20 to 30% narrower than HSE06's, which may itself be too wide."]}, "run_times": {"this_property": ["Our DFT code, r²SCAN+rVV10 single point with density of states (20 atoms, 63 k-points, 450-point k-mesh for the density of states): 39 s on 16 vCPUs (AMD EPYC)."]}}